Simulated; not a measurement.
{"formula": "Na2SO3", "space_group": "P-3", "property": "refractive index and optical absorption", "method": {"name": "r²SCAN by independent particles, moved to HSE06's gap, without excitons, local fields, phonons or spin–orbit coupling", "program": "dft", "known_error": "In our tests on 54 crystals with direct gaps over 1.2 eV, it missed the refractive index measured below the gap by 3% on average, while Abbe numbers were about a quarter too high, and absorption near the edge was often only half the measured."}, "notes": ["The onsets share the error of HSE06's gap. In our tests on 19 crystals other than halides to which it gave over 6 eV, HSE06 missed the measured gap, mostly an edge of absorption, by 0.65 eV on average, and was usually too narrow.", "Coordinates of k are in the reciprocal axes of the conventional cell.", "The remaining notes are on the crystal's structure and ground state.", "The gap in r²SCAN is typically 20 to 30% too narrow, by our tests."], "caution": "The crystal's structure or ground state is in some doubt; see the notes after the results.", "values": {"refractive_index_at_long_wavelengths": 1.6, "electronic_permittivity": 2.57, "refractive_index_at_589_nm": 1.62, "refractive_index_at_589_nm_by_polarisation": {"across c": 1.65, "along c": 1.56}, "birefringence_at_long_wavelengths": 0.086, "birefringence_at_589_nm": 0.09, "abbe_number": 53, "onset_of_direct_absorption_at_1_per_μm_eV": 6.73, "onset_above_band_gap_eV": 0.28, "onset_of_direct_absorption_at_10_per_μm_eV": 6.89, "direct_absorption_at_589_nm_per_μm": 0, "efficiency_of_an_ideal_solar_cell_0.5_μm_thick_by_direct_absorption_percent": 0.0}, "measured": ["The measured refractive index is 1.517, for light polarised along c, in white light, by grain immersion in oils, on a powder (Swanson et al., NBS Circular 539, 1954).", "The measured refractive index is 1.568, for light polarised in the basal plane, in white light, by grain immersion in oils, on a powder (Swanson et al., NBS Circular 539, 1954).", "An index that is measured with visible or near-infrared light lies above its long-wavelength limit, and the more so the nearer the light is to the gap.", "Measured: refractive index 1.565 (hexagonal, at 589 nm, single listed value).", "Measured: refractive index 1.565 (hexagonal, at 589 nm, in the basal plane).", "Measured: refractive index 1.515 (hexagonal, at 589 nm, along c).", "Measured: refractive index 1.565 (at 589 nm, in the basal plane, 298 K)."], "structure": {"cell": {"a": 5.45, "c": 6.051}, "sites": [["Na", "1a", 0, 0, 0], ["Na", "1b", 0, 0, 0.5], ["Na", "2d", "1/3", "2/3", 0.1598], ["S", "2d", "1/3", "2/3", 0.664], ["O", "6g", 0.1213, 0.3809, 0.7669]], "relaxed_in": "r²SCAN", "starting_structure": "a calculated one from the Materials Project"}, "ground_state": {"method": "r²SCAN", "program": "dft", "energy_above_hull_meV_per_atom": 69, "magnetic_order": "none"}, "notes_on_the_results": {"notes": ["Every transition is moved up by 1.05 eV, which makes the least direct gap 6.73 eV, as in HSE06. The band gap in HSE06 is 6.44 eV, and without phonons nothing is absorbed between the two.", "The transition across r²SCAN's least direct gap, at a point near k = (0.29, 0.29, 0.17), is weak: its Kane energy 2|p|²/m is 0.52 eV, as a mean over polarisations (0.78 across c and 0.00 along c). The first transition at that point whose mean Kane energy is 1 eV or more lies 1.01 eV higher.", "Some polarisation reaches 1 per μm at 6.73 eV, and at 6.91 eV all of them do, a spread of 0.18 eV. By axis, it is first reached at 6.73 eV across c and 6.91 eV along c.", "Up to 14 eV, the mean ε₂, smoothed, has peaks of 2.2 at 7.4 eV, 2.3 at 8.6 eV, 2.5 at 10.4 eV and 2.9 at 13.4 eV.", "The remaining notes are on the crystal's structure and ground state.", "Learned potentials relaxed some other structures of this formula and put them higher, and DFT didn't calculate them, so one may still be lower."]}, "run_times": {"this_property": ["HSE06 single point with band energies (12 atoms, 36 k-points, bands at 4 k-points): 13 s on 16 vCPUs (AMD EPYC).", "r²SCAN single point with independent-particle optics, 2 runs (12 atoms, 5×5×5 k-mesh): 9 s (1 k-point for the optics, 25 empty bands) and 3.6 min (38 empty bands) on 4 vCPUs (AMD EPYC).", "Together these used 19 vCPU-minutes."]}}